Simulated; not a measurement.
{"formula": "CrSe2", "space_group": "P-3m1", "property": "magnetic ground state among collinear orders", "method": {"name": "r²SCAN+rVV10", "program": "dft", "known_error": "On metals of V to Ni other than oxides and halides in our tests, it told rightly whether a magnet has a net moment or is an antiferromagnet in 82 of 96, made strong magnets' net moments 14% too large on average, and gave moments to 13 of 22 that have no magnetic order."}, "notes": ["The moments are spins alone, and a site's is that within a sphere whose radius is about 0.4 of its atom's shortest bond.", "The polarisation is averaged over about 0.1 eV.", "Moments that are too large can reverse the polarisation's sign, as they do in iron.", "In our tests, without rVV10, r²SCAN made most magnetic metals' net moments too large, a few by over half. A weak moment can be several times too large, and even a large one may not be real.", "Without a U, r²SCAN+rVV10 can turn an insulating sulfide or selenide with moments into a metal, as r²SCAN did GaV₄S₈ in our tests, though most such metals had no gap in HSE06 either.", "r²SCAN's large moments on Cr made several metals' volumes over 5% too large in our tests."], "caution": "Some of these results are doubtful; see the notes after them.", "structure": {"cell": {"a": 3.516, "c": 5.675}, "sites": [["Cr", "1a", 0, 0, 0], ["Se", "2d", "1/3", "2/3", 0.2528]], "relaxed_in": "r²SCAN+rVV10", "starting_structure": "a calculated one from the Materials Project"}, "values": {"magnetic_order": "ferromagnetic", "kind_of_order_is_decided_in_this_method": true, "net_moment_μB_per_formula_unit": 2.31, "magnetisation_T": 0.44, "site_moments_μB": {"Cr": 2.65, "Se": -0.21}, "spin_polarisation_at_fermi_level_percent": 53, "list_of_orders": [{"order": "parallel spins", "energy_meV_per_magnetic_atom": 0}, {"order": "spins opposed in none of the Cr–Cr pairs at 3.51 Å, half at 5.68 Å and none at 6.09 Å", "energy_meV_per_magnetic_atom": 11.4}, {"order": "spins opposed in none of the Cr–Cr pairs at 3.51 Å, all at 5.68 Å and none at 6.09 Å", "energy_meV_per_magnetic_atom": 25}, {"order": "spins opposed in 2/3 of the Cr–Cr pairs at 3.51 Å, none at 5.68 Å and 2/3 at 6.09 Å", "energy_meV_per_magnetic_atom": 81}]}, "ground_state": {"method": "r²SCAN+rVV10", "program": "dft", "energy_above_hull_meV_per_atom": 43}, "notes_on_the_results": {"notes": ["By their coarse meshes of k-points, the list's energies can be several meV off.", "This is the lowest state found from nine collinear starts. The list's distances and energies, per Cr, are from rougher runs with fewer k-points, on the structure relaxed from parallel spins. With the two compared states relaxed and with the full k-points, the best other state lies 10.3 meV per Cr higher. The best other state turns over less often than the simplest orders do, as with two layers up and two down. Against parallel spins, one of the simplest lies at +30 meV per Cr with the full k-points, and any that had only a rougher run may lie lower. The list leaves out further states, from +86 up."]}}